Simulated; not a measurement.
{"formula": "RbHSO4", "space_group": "Pc", "property": "point defect", "of": {"defect": "O vacancy", "site_is_one_of": [["O", "2a", 0.0398, 0.2364, 0.3313], ["O", "2a", 0.0908, 0.0946, 0.7362], ["O", "2a", 0.1567, 0.4726, 0.5906], ["O", "2a", 0.215, 0.2211, 0.9947], ["O", "2a", 0.2911, 0.2993, 0.5492], ["O", "2a", 0.3397, 0.3263, 0.1823], ["O", "2a", 0.4004, 0.0961, 0.8892], ["O", "2a", 0.4972, 0.1922, 0.0797], ["O", "2a", 0.5011, 0.2828, 0.5177], ["O", "2a", 0.5973, 0.1054, 0.9883], ["O", "2a", 0.6596, 0.3179, 0.3426], ["O", "2a", 0.7105, 0.3031, 0.7617], ["O", "2a", 0.7831, 0.2167, 0.2775], ["O", "2a", 0.8438, 0.4912, 0.9354], ["O", "2a", 0.9096, 0.1176, 0.146], ["O", "2a", 0.9586, 0.2433, 0.7838]]}, "method": {"name": "DD-RSH-CAM supercell at one k-point, with the atoms held where r²SCAN left them after a search in PBEsol, and corrected for its size", "program": "VASP 6.6.1, with our DFT code for the band gap and the permittivities, and pydefect 0.10.1 for the correction", "known_error": "Seven anion vacancies' levels were 0.2 eV from measured ones on average."}, "notes": ["The exact exchange is cut off at 7.4 Å, the radius of a sphere of the supercell's volume, but the nearest images lie only 9.2 Å apart. A bond's or an ion's electrons spread over an Å or two, so they partly exchange with their own copies, which lowers the valence band, and can put a level in DD-RSH-CAM too high in the gap by perhaps 0.2 eV.", "The remaining notes are on the crystal's structure and ground state.", "The gap in r²SCAN is typically 20 to 30% too narrow, by our tests."], "caution": "Some of these results are doubtful; see the notes after them.", "structure": {"cell": {"a": 14.347, "b": 4.585, "c": 14.774, "beta": 120.9}, "sites": [["Rb", "2a", 0, 0.0139, 0], ["Rb", "2a", 0.2508, 0.4184, 0.3296], ["Rb", "2a", 0.5001, 0.1557, 0.7511], ["Rb", "2a", 0.7466, 0.4088, 0.579], ["H", "2a", 0.0035, 0.4313, 0.3046], ["H", "2a", 0.246, 0.0214, 0.0222], ["H", "2a", 0.4974, 0.4032, 0.0653], ["H", "2a", 0.7553, 0.0144, 0.2772], ["S", "2a", 0.2527, 0.4548, 0.0855], ["S", "2a", 0.4991, 0.0201, 0.9874], ["S", "2a", 0.7475, 0.4455, 0.3338], ["S", "2a", 0.997, 0.0084, 0.743], ["O", "2a", 0.0398, 0.2364, 0.3313], ["O", "2a", 0.0908, 0.0946, 0.7362], ["O", "2a", 0.1567, 0.4726, 0.5906], ["O", "2a", 0.215, 0.2211, 0.9947], ["O", "2a", 0.2911, 0.2993, 0.5492], ["O", "2a", 0.3397, 0.3263, 0.1823], ["O", "2a", 0.4004, 0.0961, 0.8892], ["O", "2a", 0.4972, 0.1922, 0.0797], ["O", "2a", 0.5011, 0.2828, 0.5177], ["O", "2a", 0.5973, 0.1054, 0.9883], ["O", "2a", 0.6596, 0.3179, 0.3426], ["O", "2a", 0.7105, 0.3031, 0.7617], ["O", "2a", 0.7831, 0.2167, 0.2775], ["O", "2a", 0.8438, 0.4912, 0.9354], ["O", "2a", 0.9096, 0.1176, 0.146], ["O", "2a", 0.9586, 0.2433, 0.7838]], "relaxed_in": "r²SCAN", "starting_structure": "a calculated one from the Materials Project"}, "values": {"stable_charges": null, "transition_levels": null}, "ground_state": {"method": "r²SCAN", "program": "our DFT code", "energy_above_hull_meV_per_atom": 0, "magnetic_order": "none"}, "notes_on_the_results": {"notes": ["Charges from +2 to 0 were calculated, in a supercell of 112 atoms whose images lie 9.2 Å apart. There, at one mean-value k-point, away from Γ, VASP relaxed eight defect structures with PBEsol, and then, with r²SCAN, the best at each charge that the defect held. A relaxation stops, often at its first step in the second functional, once it is predicted to gain under 4 meV more in the first or 8 meV in the second, and that gain is counted. One that runs out of steps may have up to 50 meV left. The size correction (after Kumagai and Oba) uses a static permittivity of 4.5 to 5.7 by axis. Of the 16 sites that O has, only three were calculated.", "VASP then ran DD-RSH-CAM on three of the defect's structures and on the perfect cell, with the atoms held. Those are the states that were stable in r²SCAN or might become so, and the hybrid hasn't tested any other charge. The valence-band top is the perfect cell's highest level, moved by r²SCAN's step from its k-point to the true top, and the gap of 10.8 eV is DD-RSH-CAM's by our DFT code. DD-RSH-CAM's share of exact exchange falls from 100% at short range to 46% at long range, which is the inverse of the crystal's electronic permittivity, and is half way between at 0.3 Å.", "Its levels in DD-RSH-CAM aren't settled, since the exact exchange reaches too far for a supercell of this shape.", "Counting from the valence-band top, the study from r²SCAN's energies, in HSE06's gap of 7.4 eV, has (+2/+1) at 0.95 eV; (+1/0) at 1.59 eV. That puts (+2/+1) 6.42 eV and (+1/0) 5.78 eV below HSE06's conduction-band bottom.", "These further numbers aren't settled. By DD-RSH-CAM's own states, at +2, +1 and 0, (+2/+1) lies 3.39 eV above the valence-band top, and (+1/0) lies 3.66 eV above the valence-band top."]}, "run_times": {"this_property": ["Our DFT code, r²SCAN DFPT permittivity and Born charges with their ground state (56 atoms, 15 k-points, further k-points of its own for the field's response): 1.7 min on 16 vCPUs (Intel Xeon).", "Our DFT code, RPA@r²SCAN dielectric matrix at one q-point with its ground state (56 atoms, 2 k-points, 3,479 empty bands, 100 eV screening cutoff): 12 min on 16 vCPUs (Intel Xeon).", "Our DFT code, DD-RSH-CAM single point (56 atoms, 12 k-points): 7.4 min on 32 vCPUs (Intel Xeon).", "Our DFT code, r²SCAN single point (56 atoms, 15 k-points): 24 s on 16 vCPUs (Intel Xeon).", "Our DFT code, HSE06 single point (56 atoms, 12 k-points): 4.9 min on 32 vCPUs (Intel Xeon).", "Our DFT code, r²SCAN single point with band energies (56 atoms, 36 k-points, bands at 4 k-points): 26 s on 16 vCPUs (AMD EPYC).", "Our DFT code, r²SCAN DFPT Γ-point phonons, permittivity and Born charges with their ground state (56 atoms, 15 k-points, further k-points of its own for the field's response): 13 min on 16 vCPUs (Intel Xeon).", "pydefect, finite-size charge corrections, 8 runs: 2 to 3 s each on 4 vCPUs, summing to 19 s.", "Its runs, timed or not, include those on the perfect crystal, and the semilocal search for the defect's structures."]}}